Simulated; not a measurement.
{"material": "amorphous La₄₂Zr₃₉Hf₁₉ oxide", "family": "amorphous high-κ oxides", "design": {"base": "La", "second": "Hf", "second_percent": 19, "third": "Zr", "third_percent": 39, "fourth": null, "fourth_percent": 0, "nitrogen": 0}, "nominal_atomic_percent": {"Hf": 6.81, "La": 15.05, "O": 64.16, "Zr": 13.98}, "method": "One cell of this glass, which learned potentials quenched from the melt and DFT then relaxed. One cell's values scatter about the glass's. Springs kept the hot anions from pairing. So fast a quench leaves more disorder than a real glass has, and the composition may really crystallise or unmix. VASP then calculated the cells in r²SCAN+rVV10 at one k-point, without spin. A cell counts as relaxed if no force is over 0.15 eV/Å. A learned potential proposes how the ions follow a strain or a field, and directions in which it slides are pinned. That can leave one cell's modulus a fifth too high. The moduli are Voigt's averages, an upper bound. Neighbours are counted within 1.32 times the cation's usual distance to its three nearest anions, and their means are over the cations. The mean bond length averages each kind of bond's median. The formation energy is from the elements' crystals and molecules, whose runs had their own cutoff and k-meshes, with no correction. The electrons' responses are plain r²SCAN's. The spectrum is of independent electrons on a finer mesh, with the empty bands raised by HSE06's shift. Tauc's line is fitted where α is 30,000 to 200,000 per cm, and no gap is given where it ends well below the cells' lowest transitions. The index is at 633 nm, from ε∞ in a finite field, with that spectrum's dispersion.", "check_against_measurements": {"summary": "Against measurements on dense films and bulk glasses of oxides and oxynitrides, this method's mean error, and its root-mean-square error in a change, were: density 1% low and 5% (45 cases); Young's modulus 18% low and 21% (29 cases); index 1% high and 3% (34 cases); dielectric constant κ 3% low and 37% (76 cases); Tauc gap 13% low and 23% (31 cases, and 1 with no value). Over amorphous materials of all sorts, they were 1% high and 2% for 50 bond lengths, and 1% high and 13% for 53 coordination numbers. No formation energy or thermal conductivity was compared.", "properties": {"density": {"bar": "met", "least_change_taken_as_resolved": "12%"}, "Young's modulus": {"bar": "missed, with an error in a change of 21% (23% among films), against a bar of 11% and 64% for predicting no change", "least_change_taken_as_resolved": "26%"}, "refractive index": {"bar": "missed, with an error in a change of 4.1% among films, against a bar of 3.5% and 19% for predicting no change", "least_change_taken_as_resolved": "7%"}, "dielectric constant κ": {"bar": "missed, with an error in a change of 37% (45% among films), against a bar of 15% and 90% for predicting no change", "least_change_taken_as_resolved": "57%"}, "Tauc gap": {"bar": "missed, with an error in a change of 23%, against a bar of 9% and 39% for predicting no change", "least_change_taken_as_resolved": "26%"}, "mean bond length": {"bar": "missed, with an error in a change of 2.7% among films, against a bar of 2% and 22% for predicting no change", "least_change_taken_as_resolved": "4%"}, "mean coordination number": {"bar": "missed, with an error in a change of 13% (15% among films), against a bar of 10% and 69% for predicting no change", "least_change_taken_as_resolved": "17%"}}}, "known_limit": "In the comparison with measurements, five of nine films with much La or Zr had a calculated κ of 1.6 to 1.8 times the measured one, though two of LaLuO₃ had a third too little. So a rise in κ that comes from adding either may not be real.", "atoms_in_the_cell": {"Hf": 6, "La": 16, "O": 64, "Zr": 14}, "density_g_per_cm3": 6.411, "youngs_modulus_gpa": 108.13, "mean_coordination": 6.75, "mean_bond_length_angstrom": 2.304, "formation_energy_ev_per_atom": -3.714, "bulk_modulus_gpa": 86.316, "shear_modulus_gpa": 41.872, "failures": [], "structure_from_the_learned_potential": {"cubic_cell_side_angstrom": 11.393, "positions_angstrom": {"Hf": [[6.189, 5.869, 1.482], [8.577, 8.791, 0.591], [2.247, 7.258, 6.956], [10.754, 8.97, 6.028], [3.649, 4.047, 2.17], [3.82, 0.672, 0.238]], "La": [[10.733, 0.403, 10.952], [1.002, 1.123, 2.902], [2.328, 8.936, 0.574], [0.313, 4.346, 5.037], [8.799, 6.683, 3.756], [11.388, 1.034, 6.846], [5.658, 8.526, 5.851], [8.966, 6.129, 7.259], [6.457, 3.186, 10.367], [8.515, 11.316, 4.028], [8.275, 10.608, 8.227], [5.453, 8.506, 10.212], [5.098, 1.191, 3.862], [11.243, 7.939, 9.469], [5.678, 5.713, 7.928], [9.258, 3.114, 1.834]], "O": [[7.228, 1.388, 2.527], [10.489, 4.991, 3.085], [2.022, 5.806, 5.586], [0.933, 8.84, 7.556], [2.955, 8.126, 9.475], [3.774, 8.692, 3.728], [7.014, 1.245, 5.397], [1.002, 9.952, 10.126], [8.478, 1.674, 0.029], [2.127, 0.545, 8.053], [1.061, 6.227, 8.274], [1.441, 3.088, 7.178], [2.189, 4.123, 9.434], [4.963, 11.047, 1.684], [3.375, 9.228, 6.69], [4.352, 1.651, 6.653], [11.378, 2.092, 4.781], [3.334, 1.995, 10.162], [4.485, 8.327, 0.97], [7.568, 5.133, 9.237], [6.435, 4.158, 6.182], [2.973, 0.361, 4.223], [7.672, 4.621, 0.575], [0.455, 3.119, 1.447], [4.428, 6.589, 5.374], [3.538, 6.105, 7.964], [10.189, 5.626, 9.241], [0.663, 10.617, 5.512], [5.694, 1.168, 11.101], [6.279, 8.262, 8.072], [9.62, 8.431, 7.622], [1.967, 4.898, 3.129], [4.635, 3.55, 3.931], [2.38, 4.681, 0.539], [10.185, 0.054, 8.815], [5.026, 3.457, 8.453], [3.378, 2.09, 1.756], [1.622, 0.783, 0.368], [7.203, 1.438, 8.437], [1.44, 8.129, 5.0], [9.14, 7.825, 10.31], [10.325, 6.901, 5.557], [10.44, 9.708, 0.82], [7.538, 9.971, 1.959], [7.146, 4.99, 3.107], [4.442, 5.92, 2.772], [10.356, 4.175, 6.982], [6.573, 7.522, 2.917], [10.097, 0.878, 2.386], [3.717, 10.441, 10.374], [1.286, 6.884, 11.199], [7.665, 10.19, 10.734], [9.485, 10.698, 6.18], [10.326, 4.975, 0.375], [7.154, 7.234, 0.282], [5.156, 4.211, 0.882], [0.078, 2.667, 9.891], [4.811, 6.193, 10.31], [7.158, 6.629, 5.624], [9.685, 7.476, 1.77], [1.173, 7.297, 2.405], [1.355, 10.063, 2.662], [9.925, 9.11, 4.052], [6.072, 10.221, 4.295]], "Zr": [[1.661, 2.852, 11.146], [5.511, 9.189, 2.572], [2.394, 10.057, 8.714], [0.23, 4.282, 8.553], [11.159, 8.838, 2.544], [2.457, 9.968, 4.863], [5.744, 5.188, 4.57], [0.522, 5.41, 1.512], [8.778, 5.835, 10.745], [2.839, 6.021, 9.972], [3.145, 2.426, 8.106], [2.723, 6.736, 3.912], [7.147, 0.355, 0.805], [6.237, 2.246, 6.938]]}}, "structure_relaxed_by_dft": {"cubic_cell_side_angstrom": 11.316, "positions_angstrom": {"Hf": [[5.932, 6.056, 1.432], [8.746, 8.817, 0.577], [2.502, 7.082, 7.083], [10.677, 8.865, 5.945], [3.569, 4.002, 2.281], [3.871, 0.603, 0.212]], "La": [[10.745, 0.298, 10.752], [0.934, 1.141, 2.802], [2.297, 9.037, 0.622], [0.214, 4.364, 5.006], [8.639, 6.707, 3.689], [11.242, 1.102, 6.778], [5.607, 8.55, 5.772], [8.88, 5.995, 7.184], [6.261, 3.206, 10.495], [8.46, 0.004, 4.073], [8.273, 10.394, 8.209], [5.408, 8.419, 10.127], [5.014, 1.218, 3.958], [11.217, 7.835, 9.357], [5.682, 5.646, 7.883], [9.118, 3.313, 1.871]], "O": [[7.081, 1.418, 2.593], [10.39, 5.021, 3.049], [1.784, 6.037, 5.552], [1.0, 8.613, 7.399], [3.144, 7.938, 9.108], [3.697, 8.615, 3.763], [6.988, 1.246, 5.385], [1.124, 9.794, 9.959], [8.334, 2.192, 11.267], [2.179, 0.574, 7.996], [1.15, 6.091, 8.315], [1.47, 3.116, 7.078], [2.171, 3.998, 9.448], [4.148, 10.579, 1.697], [3.327, 9.191, 6.545], [4.395, 1.63, 6.567], [10.926, 2.044, 4.514], [3.481, 2.001, 10.1], [4.558, 7.919, 1.013], [7.498, 5.077, 9.217], [6.492, 4.132, 6.164], [2.782, 0.5, 4.257], [7.506, 4.792, 0.645], [0.44, 3.093, 1.424], [4.284, 6.587, 5.591], [3.526, 5.625, 7.991], [10.108, 5.584, 9.163], [0.608, 10.58, 5.599], [5.81, 0.989, 0.035], [6.303, 8.401, 8.026], [9.581, 8.277, 7.531], [1.874, 4.836, 3.176], [4.561, 3.526, 4.017], [2.382, 4.645, 0.571], [10.309, 11.302, 8.584], [5.098, 3.37, 8.409], [3.315, 2.083, 1.709], [1.668, 0.696, 0.318], [7.169, 1.208, 8.403], [1.042, 8.279, 4.549], [9.038, 7.852, 10.176], [10.191, 6.721, 5.454], [10.735, 9.492, 0.811], [7.306, 9.858, 1.695], [7.035, 4.997, 3.129], [4.317, 5.879, 2.919], [10.258, 4.001, 6.979], [6.36, 7.465, 3.074], [9.627, 0.725, 1.902], [3.787, 10.325, 10.174], [1.347, 6.844, 11.056], [8.476, 10.51, 10.727], [9.336, 10.564, 6.126], [10.237, 4.979, 0.35], [7.183, 7.338, 0.362], [5.055, 4.246, 1.006], [0.116, 2.572, 9.842], [4.874, 6.077, 10.328], [7.045, 6.62, 5.64], [9.724, 7.422, 1.759], [1.331, 7.225, 2.252], [1.331, 10.095, 2.669], [9.723, 9.048, 4.011], [6.025, 10.223, 4.181]], "Zr": [[1.719, 2.77, 11.103], [5.44, 9.172, 2.485], [2.461, 9.975, 8.508], [0.22, 4.215, 8.548], [11.199, 8.658, 2.7], [2.33, 9.961, 4.73], [5.699, 5.203, 4.581], [0.527, 5.382, 1.465], [8.655, 5.857, 10.689], [2.853, 5.871, 9.997], [3.174, 2.425, 8.022], [2.638, 6.764, 3.883], [7.621, 0.56, 0.854], [6.279, 2.208, 6.98]]}}, "run_times": ["melt and quench on the learned potential PET-MAD-S 1.6 (with VASP's single points, to correct its pressure), 6 runs (98 to 103 atoms): 4,876 to 12,892 s each on 4 vCPUs (AMD EPYC, Intel Xeon).", "r²SCAN+rVV10 relaxation in VASP, 6 runs (98 to 103 atoms): 380 to 9,905 s each on 16 vCPUs (AMD EPYC, Intel Xeon).", "r²SCAN response to a field in VASP, 4 runs (98 to 103 atoms): 3,313 to 6,340 s each on 16 vCPUs (AMD EPYC).", "r²SCAN+rVV10 force constants in VASP, 4 runs (98 to 103 atoms): 994 to 3,638 s each on 16 vCPUs (AMD EPYC, Intel Xeon).", "r²SCAN+rVV10 elastic constants in VASP, 6 runs (98 to 103 atoms): 1,100 to 2,341 s each on 16 vCPUs (AMD EPYC, Intel Xeon).", "HSE06 levels in VASP, 4 runs (98 to 103 atoms): 340 to 628 s each on 16 vCPUs (AMD EPYC, Intel Xeon).", "r²SCAN optical spectrum in VASP, 4 runs (98 to 103 atoms): 1,002 to 1,281 s each on 16 vCPUs (AMD EPYC, Intel Xeon)."]}